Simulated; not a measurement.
{"formula": "SrAl2", "space_group": "Imma", "property": "phonon-limited electrical resistivity", "method": {"name": "Harmonic phonons and their coupling to the electrons by linear response in r²SCAN, without spin–orbit coupling, and then the Boltzmann equation, whose result our own script scales to the converged plasma energy", "program": "our DFT code", "known_error": "In our tests it gave 0.35 to 1.6 times the measured resistivities of 37 compounds, and typically 0.85 times."}, "notes": ["The mesh of phonons stands for a supercell 12 Å wide. The electrons' smearing of 0.4 eV, with which the phonons were calculated, can hide a weak charge-density wave. For the sums over the Fermi surface, the phonons and their coupling were interpolated onto a much denser mesh.", "The resistivity that is given without an axis is the inverse of the conductivity's mean over directions, the mean free path is a mean too, and the plasma energy a root mean square.", "In our tests on 20 superconductors, λ in r²SCAN was typically 1.5 times the value inferred from experiment."], "caution": "Some of these results are doubtful; see the notes after them.", "structure": {"cell": {"a": 4.805, "b": 7.934, "c": 7.906}, "sites": [["Sr", "4e", 0, 0.25, 0.0509], ["Al", "8h", 0, 0.0691, 0.6609]], "relaxed_in": "r²SCAN", "starting_structure": "a calculated one from the Materials Project"}, "values": {"resistivity_300K_microohm_cm": 28, "resistivity_by_axis_300K_microohm_cm": {"a": 17, "b": 48, "c": 35}, "resistivity_rise_300K_percent_per_K": 0.38, "resistivity_77K_microohm_cm": 3.5, "resistivity_of_8nm_wire_along_best_of_three_axes_300K_microohm_cm": 41, "current_weighted_mean_free_path_300K_nm": 22, "drude_lifetime_300K_fs": 31, "electronic_thermal_conductivity_by_wiedemann_franz_300K_W_per_m_K": 27, "plasma_energy_eV": 2.4, "plasma_energy_by_axis_eV": {"a": 3.1, "b": 1.8, "c": 2.1}, "root_mean_square_fermi_speed_1e6_m_per_s": 0.59, "states_of_both_spins_at_fermi_level_per_eV_per_atom": 0.16, "electron_phonon_coupling_lambda": 0.14, "transport_electron_phonon_coupling": 0.14, "phonon_energy_below_which_half_of_the_transport_coupling_lies_meV": 22, "phonon_energy_below_which_half_of_the_resistivity_at_77K_lies_meV": 16}, "ground_state": {"method": "r²SCAN", "program": "our DFT code", "energy_above_hull_meV_per_atom": 0, "magnetic_order": "none"}, "notes_on_the_results": {"notes": ["The density of states is averaged over much less than 0.1 eV, and a mean over that range differs from it.", "In μΩ cm, the resistivity is 1207 times the transport coupling, λ_tr, over the square of the plasma energy in eV, times 0.93 for how fully 300 K excites the phonons, and times 0.99 for the rest: the current favours the states that scatter least, and the bands change within kT of the Fermi level. The rise with temperature and the value at 77 K are by Ziman's formula, which at 77 K lay 10 to 80% above the full Boltzmann equation in our tests.", "The wire is a square one along a, the best of three directions at right angles, whose walls scatter every electron diffusely. Wires in other directions may differ: in our two tests on cubic metals, they gave up to 7% more in NiAl, and about twice as much in ReO₃.", "The mean free path isn't scaled to the converged plasma energy, and its convergence with the mesh for the Fermi surface wasn't checked. With an eighth of the points on the mesh for the Fermi surface, the resistivity comes out within 1%, and the wire's differs by under 1%. The full mesh's density of states is within 3% of the converged one. The phonons' own mesh wasn't refined. At q = (0, 0.5, 0.5) and q = (0.5, 0.5, 0) in the reciprocal axes of the cell that is given, where a distortion would double the primitive cell, the phonons are merely interpolated, so an instability there could be missed.", "The remaining notes are on the crystal's structure and ground state.", "Only estimates put some other structures of this formula higher, so one may still be lower. They rest partly on a stored DFT result in VASP's r²SCAN, shifted by a fit to the scale of our DFT code's r²SCAN, and partly on a structure that a learned potential relaxed, and DFT didn't."]}, "run_times": {"this_property": ["Our DFT code, r²SCAN single point, 2 runs (6 atoms): 4 s (75 k-points) and 8 s (720 k-points) on 4 vCPUs (AMD EPYC).", "Our DFT code, r²SCAN relaxation (6 atoms, 256 k-points, 4 steps): 9 s on 4 vCPUs (AMD EPYC).", "Our DFT code, r²SCAN DFPT electron–phonon coupling with its ground state, Boltzmann resistivity and Eliashberg equations (6 atoms, 432 k-points, 16-point q-mesh, 8,192-point fine k- and q-mesh): 14 min on 60 vCPUs (Intel Xeon).", "Together these used 14 vCPU-hours."]}}